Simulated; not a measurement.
{"film": "amorphous In–Ga–Zn oxide (In:Ga:Zn = 2:1:1)", "defect": "one added F", "series": "Added F atoms in amorphous In–Ga–Zn oxide (In:Ga:Zn = 2:1:1), from site to site", "method": "Plane-wave PAW DFT in our DFT code, at the one k-point (¼, ¼, ¼) and at the film's own fixed lattice. r²SCAN found the structures, with the middle of a smooth cutoff at 330 eV in the searches and then at 540 eV. HSE06, DD-PBE0 and HISS are single points at those structures, at 510 eV. DD-PBE0 has 1/ε∞ = 0.267 of exact exchange, by the film's calculated ε∞, and HISS is a double range-separated hybrid. An even number of electrons was relaxed without spin, and then tested for a lower magnetic state in r²SCAN, but not in the hybrids. \"HSE06, relaxed\" is no single point, but has each structure converged again in HSE06. At each charge DFT relaxed starting structures about the site. Where a first round of those gave a form of the wanted sort, with an even number of electrons, a learned potential proposed more. The lowest form of that sort was taken, which needn't be the lowest in the cell. Where hops were searched, it then settled, step by step, into any lower minimum that it reaches with its charge kept, either over less than 0.2 eV or, if that minimum is no hop away, by a way no higher than its lowest hop. The film wasn't annealed about it. Only the ion F⁻ was searched, between the film's atoms or in the place of an O that it pushes out. The first starts lay within about 3.5 Å of the chosen O, and were followed wherever they relaxed to. A formation energy has the Fermi level at the same method's conduction edge, counts F from ½F₂ at rest, and has Kumagai and Oba's correction for a charge's images. The edges are from a 2×2×2 mesh through Γ. Electrons that spread over more than a quarter of the atoms are the band's, and give no value. Atoms' charges and spins, lengths and harmonic wavenumbers are r²SCAN's, the last with all but the defect's own atoms held. A free energy adds the ideal gases, those atoms' modes and an O₂'s spin states, less the chosen O's three modes for each O of the film that those atoms include or replace, and no other change in the film's vibrations or edges. To see whether the glass itself had relaxed, each of r²SCAN's forms was undone and relaxed, which can miss a gain. A form one hop away wasn't, and may include one. It's the end of a hop that was recorded, and others may end lower. In, Ga and Zn count as bonded to O, F or N within 2.65, 2.35 and 2.5 Å, and to Cl within 0.35 more. Two anions are bonded within 2.1 Å, or 2.3 with Cl. A metal's count of O leaves out an added O₂. Its bond to O is broken or made if it passes that length by 0.15 Å on both sides. Coordinates are in Å from the middle of the defect's anions, or from the O that has most of a lone hole, as are a form's distances to the chosen site and to other forms. The film's change leaves out any atom that is added or taken out, with its bonds.", "film's_making": "The film is modelled by 8 cubic, periodic and stoichiometric cells of 171 atoms, with no surface and no hydrogen of their own. A learned potential cooled each from a melt, at 10 K/ps from 1,900 to 700 K, at no pressure. r²SCAN relaxed the cells to zero pressure, though a cube keeps a shear stress of about 1 GPa, and aged them: it put a vacancy (neutral, and +2) or a proton at each O, or a hydride beside each metal atom, relaxed, undid that and relaxed again, and kept any form that was over 0.04 eV lower with no O–O or metal–metal bond. A wider search can still find lower ones. A sputtered or ALD film isn't made so, and its structure may differ.", "known_errors": "At 30 sites of ten such defects in three compositions, r²SCAN's search was repeated with up to twice the starts and other random shakes. Of their 55 forms, 51 kept their energy within 0.05 eV. The other four differed by 0.3 to 0.5 eV (20 to 35% of r²SCAN's mean gap), two each way, so a search can miss a lower form. In cells four times as large, relaxed again in r²SCAN at the lower cutoff and with no new search, 55 formation energies moved by 0.13 eV, and 39 levels by 0.12 (root mean squares; both about 9% of that gap). Those of charged added O, of two holes and of two trapped electrons moved by up to 0.5. At the same structures, 16 r²SCAN levels differed in VASP by 0.04 eV, and 47 formation energies by 0.08 (root mean squares; 3 and 6% of that gap).", "lab_check": "No energy or level of this defect in an amorphous film was compared with a measurement, so those and their trends with composition are unchecked. In crystals, the enthalpies of making ZnF₂ and GaF₃ from their metals' oxides and F₂, with O₂ given off, were compared with measured ones, at 298 K and with r²SCAN's harmonic modes. HSE06's were 2.5% off (0.05 eV for each F; a root mean square), within our bar of 0.2 eV, r²SCAN's and DD-PBE0's 3%, and HISS's 6%. HSE06's gap of amorphous InGaZnO₄ is 21% under measured ones, and DD-PBE0's and HISS's are 8 to 9% over.", "cell": {"atoms": "In36 Ga18 Zn18 O99", "side_Å": 13.0, "film's_density_g/cm³": 6.1}, "site": "cell 4, site 132, an O that was chosen at random, apart from its cell's others", "cell's_gap_eV": {"r²SCAN": 1.24, "HSE06": 2.34, "DD-PBE0": 3.2, "HISS": 3.27, "HSE06, relaxed": 2.38}, "calculated_static_permittivity_in_the_correction": 13.8, "charges": [{"charge": "−1", "starting_structures": "45", "it_is": "a fluoride ion", "its_anions": [{"atom": "F", "its_metals_(and_how_many_O_each_has)": "In at 2.11 Å (5 O), In at 2.30 Å (5 O)", "Bader_charge_e": -0.8}], "from_the_chosen_site_Å": 4.8, "film's_change": {"furthest_move": "O by 1.35 Å", "move_over_0.5_Å": "6 O, 1 In, 1 Ga and 2 Zn", "bonds_broken": "2 In–O, 1 Ga–O and 2 Zn–O", "bonds_made": "2 In–O, 4 Ga–O and 1 Zn–O"}, "atoms_within_3.5_Å_xyz": "F 0.00 0.00 0.00; In 0.79 1.95 0.24; In -1.81 0.16 1.42; Ga 0.63 -1.81 1.72; O -2.61 -0.54 -0.41; O 2.15 -1.43 0.80; O -0.90 -2.45 0.93; O -0.95 2.45 -0.96; O -0.70 2.05 1.81; O -0.20 -0.51 2.78; In -1.45 -2.17 -1.18; O 0.52 -2.42 -1.78; O 2.01 1.55 1.95; In 2.44 -1.82 -1.29", "its_own_atoms'_wavenumbers_cm⁻¹": [379, 258, 216], "formation_energy_eV": {"r²SCAN": -3.12, "HSE06": -3.0, "DD-PBE0": -3.41, "HISS": -3.63, "HSE06, relaxed": -3.03}, "of_which_the_images'_correction_in_r²SCAN_eV": 0.02, "to_add_for_a_free_energy_eV": {"against": "1 bar of F₂"}}], "notes": ["At charge −1, the film doesn't go back once the defect is undone, but in r²SCAN stays 0.23 eV over where it began."], "note_on_the_runs": "A run of rough relaxations has up to four, with the time of all and the steps of the longest.", "run_times": ["rough r²SCAN relaxations of a search, in our DFT code, 14 runs (171 to 172 atoms): 68 to 1,346 s each on 4 vCPUs (AMD EPYC, Intel Xeon).", "relaxations with a learned potential, and not DFT (172 atoms): 6 s on one shared H100.", "r²SCAN relaxation and single point, in our DFT code, 2 runs (171 to 172 atoms): 161 to 201 s each on 8 vCPUs (AMD EPYC).", "single points in HSE06, DD-PBE0, HISS, with the search for lower states, in our DFT code (172 atoms): 49 s on one H100.", "HSE06 relaxation and single point, in our DFT code (172 atoms): 24 s on one H100.", "r²SCAN force constants by finite differences, in our DFT code, 2 runs (171 to 172 atoms): 172 to 241 s each on 8 vCPUs (AMD EPYC).", "the molecule F₂ in each method, with its modes, in our DFT code (2 atoms): 270 s on 8 vCPUs (AMD EPYC).", "rough r²SCAN relaxations of a search, in our DFT code (171 atoms): 51 s on 8 vCPUs (AMD EPYC).", "r²SCAN relaxation and single point, in our DFT code (171 atoms): 14 s on one H200.", "single points in HSE06, DD-PBE0, HISS, with the search for lower states, in our DFT code (171 atoms): 39 s on one H200.", "HSE06 relaxation and single point, in our DFT code (171 atoms): 27 s on one H200.", "single points in r²SCAN, HSE06, DD-PBE0, HISS, with the search for lower states, in our DFT code (171 atoms): 123 s on one H200.", "single points in HSE06, with the search for lower states, in our DFT code (171 atoms): 37 s on one H200."]}